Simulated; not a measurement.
{"formula": "Y2Ir2Si", "space_group": "C2/c", "property": "Bader charges", "method": {"name": "r²SCAN, with Bader's analysis of the density", "program": "our DFT code", "known_error": "In our tests on over 100 crystals, our DFT code's and VASP's mean charges of an element differed by 0.01 e in the median, and by about 0.3 e at most, in perchlorates, where our DFT code's match a calculation with all the electrons."}, "notes": ["A Bader charge is not an oxidation state: in a salt it's usually smaller, and in an alloy it also counts how the atoms share the space.", "Our own script averages the atoms' charges, and gives any maximum of the density on a bond between two like atoms of a non-metal or metalloid to those atoms.", "Electrons between the atoms, as in an electride, count as an atom's unless the density has a maximum there.", "The values leave out spin–orbit coupling."], "values": {"mean_charges_e": {"Y": 1.7, "Ir": -1.86, "Si": 0.32}, "mean_basin_volumes_Å3": {"Y": 15.2, "Ir": 25.9, "Si": 16.4}}, "structure": {"cell": {"a": 9.753, "b": 5.489, "c": 7.534, "beta": 102.06}, "sites": [["Y", "8f", 0.1496, 0.1364, 0.1494], ["Ir", "8f", 0.1286, 0.3647, 0.5049], ["Si", "4e", 0, 0.6097, 0.25]], "relaxed_in": "r²SCAN", "starting_structure": "a calculated one from the Alexandria database"}, "ground_state": {"method": "r²SCAN", "program": "our DFT code", "energy_above_hull_meV_per_atom": 23, "magnetic_order": "none"}, "run_times": {"this_property": ["Our DFT code, r²SCAN single point with Bader charges (10 atoms, 480 k-points): 15 s on 16 vCPUs (AMD EPYC)."]}}